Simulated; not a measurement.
{"formula": "C16H8Cl2Cu2N4O2", "space_group": "P-1", "property": "spin–orbit splittings at the band edges", "method": {"name": "r²SCAN with spin–orbit coupling", "program": "dft", "known_error": "In our tests on 11 semiconductors with no atom heavier than tellurium, r²SCAN's split-off energies were typically 5% under the measured ones (in Carrier and Wei, arXiv:cond-mat/0403409), while its gaps are usually too narrow, and its spin splittings have had only one test against measurement (Sakano et al., arXiv:1205.3005)."}, "notes": ["The bands, and so the gap, were made self-consistent with spin–orbit coupling, with no atom moved.", "The crystal has an inversion, which with time reversal keeps every level twofold, so no band's spins are split.", "Coordinates of k are in the reciprocal axes of the conventional cell.", "The remaining notes are on the crystal's structure and ground state.", "r²SCAN binds monovalent Cu in halides too weakly against divalent Cu and the metal, by 0.3 to 0.5 eV for each Cu atom in our tests against measurement. So it makes the real CuCl, CuBr and CuI unstable, and halides with less Cu too stable.", "r²SCAN+rVV10 puts Cu's and Ag's filled d levels too high, so such a compound's gap is typically 0.6 to 1.1 eV too narrow, and can close."], "values": {"r²SCAN_gap_without_the_coupling_eV": 0.26, "r²SCAN_gap_with_the_coupling_eV": 0.25, "valence_top_at": "near k = (−0.06, 0.08, 0.03)", "conduction_bottom_at": "zone-boundary point k = (0.5, 0, −0.5)", "valence_spin_splitting_meV": 0, "valence_spin_splitting_coefficient_α_eV_Å": 0, "conduction_spin_splitting_meV": 0, "conduction_spin_splitting_coefficient_α_eV_Å": 0}, "structure": {"cell": {"a": 3.638, "b": 9.026, "c": 10.893, "alpha": 77.35, "beta": 90.7, "gamma": 87.39}, "sites": [["Cu", "2i", 0.1448, 0.0665, 0.3527], ["C", "2i", 0.0159, 0.4991, 0.2262], ["C", "2i", 0.0565, 0.3025, 0.6566], ["C", "2i", 0.1021, 0.45, 0.6669], ["C", "2i", 0.1145, 0.7946, 0.2459], ["C", "2i", 0.178, 0.5959, 0.1301], ["C", "2i", 0.3443, 0.984, 0.1179], ["C", "2i", 0.3757, 0.8614, 0.0589], ["C", "2i", 0.4586, 0.1372, 0.0603], ["O", "2i", 0.4056, 0.2485, 0.108], ["N", "2i", 0.1894, 0.9435, 0.2319], ["N", "2i", 0.2271, 0.7414, 0.1413], ["H", "2i", 0.0222, 0.6166, 0.7818], ["H", "2i", 0.1506, 0.2589, 0.5768], ["H", "2i", 0.2356, 0.5286, 0.5934], ["H", "2i", 0.2743, 0.5674, 0.0444], ["Cl", "2i", 0.3544, 0.8259, 0.5786]], "relaxed_in": "r²SCAN+rVV10", "starting_structure": "a measured one from the Crystallography Open Database"}, "ground_state": {"method": "r²SCAN+rVV10", "program": "dft", "energy_above_hull_meV_per_atom": 234, "magnetic_order": "none"}, "notes_on_the_results": {"notes": ["Without the coupling, neither edge is a threefold level that lies clear of the other bands, so no split-off energy is given.", "The remaining notes are on the crystal's structure and ground state.", "Its volume ends 5% smaller than in the measured structure from which it began. The calculation leaves out thermal and zero-point expansion."]}, "run_times": {"this_property": ["r²SCAN single point, 2 runs (34 atoms): 9 s (32 k-points) and 19 s (120 k-points) on 16 vCPUs (AMD EPYC).", "r²SCAN single point with band energies, 2 runs (34 atoms, 72 k-points): 13 s (bands at 29 k-points) and 27 s (bands at 193 k-points) on 16 vCPUs (AMD EPYC).", "r²SCAN+SOC single point with band energies (34 atoms, 48 k-points, with a search for the band edges over many further k-points): 20 s on 16 vCPUs (AMD EPYC).", "Together these used 23 vCPU-minutes."]}}